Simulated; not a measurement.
{"step": "SiHCl2* → SiCl2* + H*", "face": "CoSi₂(110)", "about": "Part of a network of reactions for the thermal atomic layer deposition of CoSi2 on itself. The slab was cut from the crystal at rev-vdW-DF2's lattice (a = 5.349 Å), and is 7.6 Å thick, with its lowest 60% of atoms held and Co and Si outermost. In rev-vdW-DF2 its surface energy is 16% above that of the lowest face that was tried, (111), at chemical potentials midway between those of the film's equilibria with its two neighbouring solids. In rev-vdW-DF2's tests of this slab with Cl, CO and an adatom, a finer k-mesh than the energies' moved an energy of adsorption by up to 0.03 eV (1.8%), a wider cell (where the site was the same) by 0.02 eV (1.3%), and more held layers by 0.03 eV (1.8%), where the percentages are of those energies' mean size.", "method": "Plane-wave PAW DFT in our DFT code. rev-vdW-DF2 made the structures and vibrations, from starts that learned potentials proposed, and r²SCAN+rVV10, optB88-vdW and RPBE are single points on those structures. optB88-vdW is close kin to rev-vdW-DF2, so their agreement shows little, and RPBE has no dispersion, so it binds large fragments too weakly. A star marks what is adsorbed. Each fragment is alone in its cell on a clean face, where a film that grows is crowded and rough. Energies are electronic, with no zero-point energy unless they say so. The slab is Co30Si60, with its lowest 54 atoms held, in a cell of 1.21 nm² by 25 Å, with a dipole correction. Its k-mesh is 2×2 shifted for structures and 3×3 shifted for energies, which are extrapolated from a Gaussian smearing of 0.2 eV. Each energy had a search for lower electronic states. rev-vdW-DF2's also tested for a magnet, and the other methods have spin only where it found one. Wavenumbers are with the slab held still, so by the reduced mass the stretch of a bond to one of its atoms is too low, by up to about half where that atom is much the lighter. Reactants and products are each at their lowest found, and apart, from runs that aren't among those timed here. Atoms count as bonded within 1.22 times the sum of their covalent radii plus 0.1 Å, and hollows of different stacking aren't told apart.", "search": "The learned potential PET-MAD began 18 scans and 40 guesses with the bonds half made, and refined the lowest, which it also tried at 24 other places. Another learned potential climbed from 32 copies of the lowest tops. DFT tried 1 of the lowest paths, and a lower one may exist. Moves between sites and conformers are taken to be faster than the step. One calculator jumped between all these structures, which is the likely cause of any warning on its trajectory's energy.", "known_errors": ["Against 15 barriers of small molecules on Ru, Rh, Ir and NiAl, derived from measurements (three are those of functionals that match molecular beams, one of them RPBE), the mean absolute error was 0.41 eV (46% of the mean size) in rev-vdW-DF2, 0.50 (55%) in r²SCAN+rVV10, 0.35 (39%) in optB88-vdW and 0.16 (18%) in RPBE. On average rev-vdW-DF2 put the 7 from the gas 0.56 eV (77%) too low, the 5 splittings on the surface 0.29 eV (31%) too low and the 3 recombinations 0.28 eV (22%) too high. In rev-vdW-DF2, 29 differences between them of over 0.2 eV (0.87 on average) were 58% off, and 86% had the right sign. So rev-vdW-DF2 missed our pass mark (0.2 eV and 25%, with differences under 50% off and 85% right in sign). RPBE met it. Trends between faces are barely tested. No measured case had a halogen, a precursor or a large ligand, or was on Mo or a silicide.", "A random 162 steps were searched again on PET-MAD alone, about three times as hard and from another seed. In rev-vdW-DF2 its top was over 0.1 eV lower (about 14% of a typical barrier) in 24, and that much higher in 11. Only 10 of the lower ones were converged saddles that lead to the products, and those were at most 0.5 eV lower.", "As a test of the program alone, VASP made r²SCAN+rVV10 single points on the same structures for 1099 steps of smaller fragments without spin. Its barriers differed from our DFT code's by a mean 0.004 eV (0.6% of their mean size), and by at most 0.03."], "outcome": "The top is a saddle that was converged on DFT's forces, with a negative curvature along its mode. DFT relaxations from its two sides gave the structures before and after it. Those could stop at 0.05 eV/Å, so either may be a shelf and no true minimum.", "top_above_the_reactants_eV": {"rev-vdW-DF2": 0.06, "r²SCAN+rVV10": 0.03, "optB88-vdW": 0.09, "RPBE": 0.09, "range": "0.06 eV, of values near zero (0.06 eV without RPBE)"}, "reaction_energy_eV": {"rev-vdW-DF2": 0.01, "r²SCAN+rVV10": -0.03, "optB88-vdW": 0.02, "RPBE": 0.06, "range": "0.09 eV, of values near zero (0.05 eV without RPBE)", "signs": "too near zero to tell"}, "rates": {"about": "By transition-state theory, at kT/h over the highest in free energy of the top and the two sides, with no tunnelling, diffusion or count of equivalent paths. Where two fragments meet, a constant is per site, and is to be multiplied by both coverages. The adsorbate's atoms vibrate harmonically on a rigid slab, with imaginary modes and those under 50 cm⁻¹ raised to that, which understates the entropy of what is loosely bound.", "°C": [200, 300, 400], "forward": {"rev-vdW-DF2_zero_point_change_to_the_top_eV": -0.06, "rev-vdW-DF2_prefactor_over_the_top_at_300_°C_per_s": "1.2e+13", "log10_rate_constant_per_s": {"rev-vdW-DF2": [13.0, 13.0, 13.1], "r²SCAN+rVV10": [13.0, 13.1, 13.1], "optB88-vdW": [12.7, 12.8, 12.9], "RPBE": [12.6, 12.8, 12.9], "range": [0.4, 0.3, 0.2], "range_without_RPBE": [0.3, 0.3, 0.2]}}, "backward": {"rev-vdW-DF2_zero_point_change_to_the_top_eV": -0.04, "rev-vdW-DF2_prefactor_over_the_top_at_300_°C_per_s": "6.5e+12", "log10_rate_constant_per_s": {"rev-vdW-DF2": [12.6, 12.7, 12.7], "r²SCAN+rVV10": [12.2, 12.3, 12.5], "optB88-vdW": [12.4, 12.5, 12.6], "RPBE": [12.8, 12.9, 12.9], "range": [0.6, 0.6, 0.4], "range_without_RPBE": [0.4, 0.4, 0.2]}}}, "in_rev-vdW-DF2": {"apart": {"SiHCl2*": "Si to 1 Co and 1 Si; H to 1 Co", "SiCl2*": "Si to 1 Co and 1 Si", "H*": "H to 1 Co and 1 Si"}, "along_the_path": {"before": {"eV_against_the_top_on_the_structures_mesh": -0.09, "parting_Si2–H3_Å": 1.7, "bonded": "Si to 1 Co and 1 Si; H to 1 Co"}, "top": {"eV_against_the_top_on_the_structures_mesh": 0.0, "parting_Si2–H3_Å": 2.21, "bonded": "Si to 1 Co and 1 Si; H to 1 Co"}, "after": {"eV_against_the_top_on_the_structures_mesh": -0.05, "parting_Si2–H3_Å": 2.67, "bonded": "Si to 1 Co and 1 Si; H to 1 Co and 1 Si"}}, "at_the_top": {"bonds_to_the_slab_Å": {"Si2–Co(s)": [2.2], "Si2–Si(s)": [2.37], "H3–Co(s)": [1.53]}, "own_bonds_Å": {"Cl1–Si2": 2.07, "Si2–Cl4": 2.08}, "bader_charge_e": -0.11, "bader_charges_e": {"Cl1": -0.73, "Si2": 1.53, "H3": -0.18, "Cl4": -0.73}, "work_function_eV": {"clean": 5.09, "with_it": 5.23}, "d_band_centre_of_the_bonded_atoms_when_clean_eV": -1.17, "largest_move_of_a_slab_atom_Å": 0.18, "wavenumbers_cm-1": "444i 37 59 69 129 135 236 252 423 513 530 1814", "structure_Å": "Cl1 0.00 0.00 3.44; Si2 -1.20 0.72 1.93; H3 0.17 2.38 1.40; Cl4 -2.94 1.30 2.90; Co(s) -0.40 1.72 0.14; Si(s) -1.11 -0.71 0.04"}}, "run_times": ["a search for a fragment's poses with the learned potential PET-MAD (94 atoms): 740 s on 16 vCPUs (Intel Xeon).", "a search for a step's saddles with the learned potential PET-MAD (94 atoms): 1,231 s on 16 vCPUs (AMD EPYC).", "rev-vdW-DF2 search for a saddle and its ends in our DFT code, with the learned potential PET-MAD choosing the steps (94 atoms): 348 s on 16 vCPUs (AMD EPYC).", "rev-vdW-DF2 relaxation of a slab in our DFT code (90 atoms): 25 s on 16 vCPUs (AMD EPYC).", "rev-vdW-DF2 single point on a slab in our DFT code, with a search for lower electronic states, 3 runs (90 to 94 atoms): 59 to 814 s each on 16 vCPUs (AMD EPYC, Intel Xeon).", "r²SCAN+rVV10 single point on a slab in our DFT code, with a search for lower electronic states, 2 runs (90 to 94 atoms): 132 to 142 s each on 16 vCPUs (AMD EPYC).", "optB88-vdW single point on a slab in our DFT code, with a search for lower electronic states, 2 runs (90 to 94 atoms): 154 to 239 s each on 16 vCPUs (Intel Xeon).", "RPBE single point on a slab in our DFT code, with a search for lower electronic states, 2 runs (90 to 94 atoms): 38 to 43 s each on 16 vCPUs (AMD EPYC).", "searches for saddles and their ends with a learned potential, and not DFT (94 atoms): 17 s on one shared H100.", "rev-vdW-DF2 force constants of an adsorbate by finite differences in our DFT code (94 atoms): 810 s on 16 vCPUs (Intel Xeon)."]}